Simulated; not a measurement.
{"formula": "BaCaSn", "space_group": "Pnma", "property": "surface energy and band edges", "of": {"face": "(0 0 1)", "termination": "Ba, with Sn at 0.72 Å beneath it as cut"}, "method": {"name": "r²SCAN on a slab, with HSE06 for the band edges that are marked so", "program": "dft", "known_error": "In our tests on ten faces, ionisation energies were on average 0.4 eV off in HSE06 and 0.8 in r²SCAN, and up to 1.1 and 1.7 too low (MgO), and seven faces' affinities 0.3 and 0.4 eV off on average, and up to 0.9 and 1.2; the surface energy is untested."}, "notes": ["The cut breaks 8.5 Ba–Sn (3.81 Å) and 4.2 Ca–Sn (3.31 Å) bonds per nm², besides 12.7 Ba–Ca (3.85 to 3.94 Å) contacts, for the two new faces together.", "The slab is bare and stoichiometric. A learned potential (PET-OMat) chose its cut and starting positions, from which r²SCAN relaxed it, with its middle held. A reconstruction may have been missed.", "The values leave out spin–orbit coupling."], "structure": {"cell": {"a": 8.898, "b": 5.318, "c": 9.674}, "sites": [["Ba", "4c", 0.0207, 0.25, 0.1818], ["Ca", "4c", 0.1441, 0.25, 0.5728], ["Sn", "4c", 0.2768, 0.25, 0.8929]], "relaxed_in": "r²SCAN", "starting_structure": "a calculated one from the Materials Project", "slab": {"atoms": 36, "thickness_A": 29.0, "surface_cell": {"a": 5.32, "b": 8.9, "gamma": 90.0}}}, "values": {"surface_energy_J_per_m2": 0.6, "ionisation_energy_eV": 2.4, "electron_affinity_eV": 1.89, "ionisation_energy_hse06_eV": 2.5, "electron_affinity_hse06_eV": 1.87, "gap_at_face_eV": 0.51, "tensile_surface_stress_averaged_over_directions_N_per_m": 0.3, "outer_atoms_move_out_from_slab_middle_A": {"Ba": 0.01}}, "ground_state": {"method": "r²SCAN", "program": "dft", "energy_above_hull_meV_per_atom": 0, "magnetic_order": "none"}, "notes_on_the_results": {"notes": ["The remaining notes are on the crystal's structure and ground state.", "At its size, the gap in r²SCAN is typically 20 to 40% too narrow, by our tests, and can be under half the real one."]}, "run_times": {"this_property": ["The learned potential PET-OMat, first guess at the structure, which DFT may not use (12 atoms): 9 s on 4 vCPUs (Intel Xeon).", "The learned potential PET-OMat, screening and relaxations of candidate slabs, 3 runs (at most 128 atoms): from 27 s (1 face) to 2.7 min (13 faces) on 16 vCPUs, summing to 4.1 min.", "r²SCAN relaxation in a fixed cell (24 atoms, 10 k-points, cell with vacuum, 5 steps): 2.0 min on 4 vCPUs (Intel Xeon Platinum 8488C).", "r²SCAN single point, 4 runs: from 22 s (12 atoms, 108 k-points) to 1.9 min (24 atoms, 18 k-points, cell with vacuum) on 4 vCPUs, summing to 3.6 min.", "r²SCAN relaxation in a fixed cell, 5 runs (cell with vacuum): from 18 s (24 atoms, 15 k-points, 4 steps) to 50 s (36 atoms, 15 k-points, 4 steps) on 16 vCPUs (AMD EPYC), summing to 2.8 min.", "r²SCAN single point, 5 runs (cell with vacuum): from 10 s (24 atoms, 18 k-points) to 45 s (36 atoms, 24 k-points) on 16 vCPUs (AMD EPYC), summing to 2.3 min.", "r²SCAN single point, 3 runs (24 atoms, 8 k-points, cell with vacuum): 34 to 41 s each on 4 vCPUs (AMD EPYC), summing to 1.9 min.", "r²SCAN single point with band energies, 3 runs (36 atoms, cell with vacuum): from 55 s (18 k-points, bands at 18 k-points) to 96 s (24 k-points, bands at 22 k-points) on 16 vCPUs (AMD EPYC), summing to 3.6 min.", "r²SCAN single point with band energies, 2 runs (12 atoms, bands at 1 k-point): 14 s (45 k-points) and 15 s (54 k-points) on 4 vCPUs (AMD EPYC).", "HSE06 single point with band energies (12 atoms, 45 k-points, bands at 5 k-points): 35 s on 32 vCPUs (AMD EPYC).", "HSE06 single point, 3 runs (24 atoms, 8 k-points, cell with vacuum): 75 to 99 s each on 16 vCPUs (AMD EPYC), summing to 4.3 min.", "Together these used 5.4 vCPU-hours.", "These runs were for 3 cuts of its faces together."]}}